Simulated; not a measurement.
{"formula": "Co4RhPt3", "space_group": "C2/m", "property": "electric field gradients and quadrupole couplings", "method": {"name": "r²SCAN", "program": "dft", "known_error": "These runs use the DFT code's usual PAW data, as the ground state did."}, "notes": ["The gradients are for atoms at rest. Vzz is the tensor's principal value of largest size. A coupling is the size of eQVzz/h, for the isotope's tabulated quadrupole moment Q (Stone, IAEA, INDC(NDS)-0833, 2021). A site's number counts its element's sites in the structure's order.", "Spin–orbit coupling is left out, which can move the gradients at and beside Pt. In our tests it moved some heavy elements' by next to nothing, and Bi's in Bi₂Se₃ by over half.", "The gradients are those of the magnetic state, whose order, uneven filling of the orbitals or slight distortion can give a site a gradient or an asymmetry that the structure's symmetry forbids. Where it makes a site's atoms differ, the largest is given. An NQR line leaves out the hyperfine field of that order, which would split it.", "The remaining notes are on the crystal's structure and ground state.", "r²SCAN puts the magnetic metals Cr, Fe and Co too low in energy beside many of their compounds, so one that has been made can seem unstable, most of all where that element is among its competing phases.", "r²SCAN can give a metal moments that are too large, or that the real one lacks, and can choose the wrong order."], "caution": "Some of these results are doubtful; see the notes after them.", "structure": {"cell": {"a": 17.596, "b": 2.685, "c": 4.607, "beta": 104.69}, "sites": [["Co", "4i", 0.2471, 0, 0.2813], ["Co", "4i", 0.369, 0, 0.7056], ["Rh", "2a", 0, 0, 0], ["Pt", "2d", 0, 0.5, 0.5], ["Pt", "4i", 0.1342, 0, 0.7983]], "relaxed_in": "r²SCAN", "starting_structure": "a calculated one from the Alexandria database"}, "values": {"sites": {"Co1": {"Vzz_1e21_V_per_m2": -2.67, "asymmetry": 0.83, "isotope": "59Co", "quadrupole_coupling_size_MHz": 27.1, "highest_NQR_line_MHz": 5.39}, "Co2": {"Vzz_1e21_V_per_m2": 2.49, "asymmetry": 0.84, "isotope": "59Co", "quadrupole_coupling_size_MHz": 25.3, "highest_NQR_line_MHz": 5.0}, "Rh": {"Vzz_1e21_V_per_m2": -1.43, "asymmetry": 0.97}, "Pt1": {"Vzz_1e21_V_per_m2": 2.5, "asymmetry": 0.29, "Vzz_axis": "towards a neighbouring Co"}, "Pt2": {"Vzz_1e21_V_per_m2": -3.76, "asymmetry": 0.61, "Vzz_axis": "along b (towards a neighbouring Pt)"}}}, "ground_state": {"method": "r²SCAN", "program": "dft", "energy_above_hull_meV_per_atom": 63, "magnetic_order": "ferromagnetic"}, "notes_on_the_results": {"notes": ["By Löwdin's projections in the DFT code, Pt1's d orbitals hold 8.93 electrons, and dxy + dx²−y² − (dxz + dyz)/2 − dz² is −0.08, with z along the axis of Vzz; Pt2's d orbitals hold 9.01 electrons, and dxy + dx²−y² − (dxz + dyz)/2 − dz² is +0.04, with z along the axis of Vzz. These counts move charge from anions to cations, so they compare only between sites with like neighbours, and to about 0.03 electron. A positive imbalance makes Vzz more positive, but uneven p orbitals, which aren't counted, often outweigh it.", "The gradient at Pt1 and Pt2 is what is left of large parts that cancel.", "At Co1, Co2 and Rh, a coarser mesh of k-points may change the gradient by up to a quarter, or by 0.04 × 10²¹ V/m² where it is small.", "We haven't compared a gradient at Pt1 and Pt2 with measurement, so the known error doesn't cover it.", "Where the asymmetry is near 1, Vzz's sign and axis say little."]}, "run_times": {"this_property": ["r²SCAN single point with electric field gradients (8 atoms, 4,160 k-points, spin-polarised): 4.5 min on 16 vCPUs (Intel Xeon).", "r²SCAN single point with electric field gradients on a coarser k-mesh as a check (8 atoms, 1,875 k-points, spin-polarised): 98 s on 16 vCPUs (Intel Xeon).", "r²SCAN single point (8 atoms, 972 k-points, spin-polarised): 1.8 min on 16 vCPUs (Intel Xeon).", "Together these used 2.1 vCPU-hours."]}}